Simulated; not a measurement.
{"formula": "C8H3ClO3", "space_group": "P-1", "property": "electric field gradients and quadrupole couplings", "method": {"name": "r²SCAN+rVV10", "program": "dft", "known_error": "In our tests on 74 crystals, 83 quadrupole couplings of various elements lay typically 10% from the measured ones, and within 25% four times in five, though small ones can be far off."}, "notes": ["The gradients are for atoms at rest. Vzz is the tensor's principal value of largest size. A coupling is the size of eQVzz/h, for the isotope's tabulated quadrupole moment Q (Stone, IAEA, INDC(NDS)-0833, 2021). A site's number counts its element's sites in the structure's order.", "Our tests had no ²H. Where water or a CH₃, NH₃ or NH₄ group turns, a measured coupling is an average, and can be far smaller.", "The remaining notes are on the crystal's structure and ground state.", "In a crystal of molecules, the gap in r²SCAN+rVV10 was typically 35 to 45% narrower than by G₀W₀ in our tests."], "caution": "Some of these results are doubtful; see the notes after them.", "structure": {"cell": {"a": 6.845, "b": 7.646, "c": 13.924, "alpha": 76.68, "beta": 87.8, "gamma": 84.62}, "sites": [["C", "2i", 0.0058, 0.3754, 0.1582], ["C", "2i", 0.0327, 0.4651, 0.2388], ["C", "2i", 0.0499, 0.1984, 0.0072], ["C", "2i", 0.1088, 0.0339, 0.6754], ["C", "2i", 0.1288, 0.7091, 0.9751], ["C", "2i", 0.1553, 0.6159, 0.9], ["C", "2i", 0.1819, 0.2777, 0.1441], ["C", "2i", 0.2087, 0.1882, 0.0682], ["C", "2i", 0.2683, 0.1203, 0.6149], ["C", "2i", 0.3001, 0.159, 0.5137], ["C", "2i", 0.3185, 0.2978, 0.2185], ["C", "2i", 0.3221, 0.1049, 0.7794], ["C", "2i", 0.4001, 0.161, 0.6783], ["C", "2i", 0.3961, 0.725, 0.4568], ["C", "2i", 0.4288, 0.7612, 0.3549], ["C", "2i", 0.4711, 0.2382, 0.4782], ["H", "2i", 0.0646, 0.1352, 0.9451], ["H", "2i", 0.1975, 0.1276, 0.464], ["H", "2i", 0.2931, 0.5416, 0.8883], ["H", "2i", 0.3465, 0.1145, 0.0557], ["H", "2i", 0.3249, 0.7307, 0.3057], ["H", "2i", 0.5046, 0.2704, 0.3998], ["O", "2i", 0.0329, 0.0297, 0.3455], ["O", "2i", 0.0721, 0.4283, 0.7283], ["O", "2i", 0.1466, 0.0299, 0.7739], ["O", "2i", 0.2219, 0.4102, 0.2745], ["O", "2i", 0.3832, 0.1149, 0.8572], ["O", "2i", 0.4854, 0.2388, 0.2349], ["Cl", "2i", 0.1836, 0.6325, 0.5054], ["Cl", "2i", 0.3223, 0.7127, 0.0506]], "relaxed_in": "r²SCAN+rVV10", "starting_structure": "a measured one from the Crystallography Open Database"}, "values": {"sites": {"C1": {"Vzz_1e21_V_per_m2": 2.19, "asymmetry": 0.74}, "C2": {"Vzz_1e21_V_per_m2": -3.79, "asymmetry": 0.62}, "C3": {"Vzz_1e21_V_per_m2": 3.08, "asymmetry": 0.31}, "C4": {"Vzz_1e21_V_per_m2": -3.87, "asymmetry": 0.62}, "C5": {"Vzz_1e21_V_per_m2": -3.48, "asymmetry": 0.42}, "C6": {"Vzz_1e21_V_per_m2": 2.88, "asymmetry": 0.23}, "C7": {"Vzz_1e21_V_per_m2": 2.12, "asymmetry": 0.78}, "C8": {"Vzz_1e21_V_per_m2": 3.57, "asymmetry": 0.2}, "C9": {"Vzz_1e21_V_per_m2": 1.97, "asymmetry": 0.86}, "C10": {"Vzz_1e21_V_per_m2": 3.55, "asymmetry": 0.19}, "C11": {"Vzz_1e21_V_per_m2": -3.85, "asymmetry": 0.64}, "C12": {"Vzz_1e21_V_per_m2": -3.87, "asymmetry": 0.69}, "C13": {"Vzz_1e21_V_per_m2": 2.34, "asymmetry": 0.69}, "C14": {"Vzz_1e21_V_per_m2": -3.53, "asymmetry": 0.33}, "C15": {"Vzz_1e21_V_per_m2": 2.8, "asymmetry": 0.23}, "C16": {"Vzz_1e21_V_per_m2": 2.96, "asymmetry": 0.33}, "H1": {"Vzz_1e21_V_per_m2": 2.82, "asymmetry": 0.05, "isotope": "2H", "quadrupole_coupling_size_MHz": 0.195, "highest_NQR_line_MHz": 0.149}, "H2": {"Vzz_1e21_V_per_m2": 2.74, "asymmetry": 0.04, "isotope": "2H", "quadrupole_coupling_size_MHz": 0.19, "highest_NQR_line_MHz": 0.144}, "H3": {"Vzz_1e21_V_per_m2": 2.88, "asymmetry": 0.06, "isotope": "2H", "quadrupole_coupling_size_MHz": 0.199, "highest_NQR_line_MHz": 0.152}, "H4": {"Vzz_1e21_V_per_m2": 2.81, "asymmetry": 0.04, "isotope": "2H", "quadrupole_coupling_size_MHz": 0.194, "highest_NQR_line_MHz": 0.148}, "H5": {"Vzz_1e21_V_per_m2": 2.86, "asymmetry": 0.06, "isotope": "2H", "quadrupole_coupling_size_MHz": 0.198, "highest_NQR_line_MHz": 0.151}, "H6": {"Vzz_1e21_V_per_m2": 2.78, "asymmetry": 0.07, "isotope": "2H", "quadrupole_coupling_size_MHz": 0.192, "highest_NQR_line_MHz": 0.147}, "O1": {"Vzz_1e21_V_per_m2": -15.2, "asymmetry": 0.14, "isotope": "17O", "quadrupole_coupling_size_MHz": 9.42, "highest_NQR_line_MHz": 2.81}, "O2": {"Vzz_1e21_V_per_m2": -15.3, "asymmetry": 0.22, "isotope": "17O", "quadrupole_coupling_size_MHz": 9.47, "highest_NQR_line_MHz": 2.81}, "O3": {"Vzz_1e21_V_per_m2": 13.0, "asymmetry": 0.4, "isotope": "17O", "quadrupole_coupling_size_MHz": 8.02, "highest_NQR_line_MHz": 2.34}, "O4": {"Vzz_1e21_V_per_m2": 12.9, "asymmetry": 0.38, "isotope": "17O", "quadrupole_coupling_size_MHz": 7.99, "highest_NQR_line_MHz": 2.33}, "O5": {"Vzz_1e21_V_per_m2": -14.9, "asymmetry": 0.14, "isotope": "17O", "quadrupole_coupling_size_MHz": 9.23, "highest_NQR_line_MHz": 2.76}, "O6": {"Vzz_1e21_V_per_m2": -15.1, "asymmetry": 0.16, "isotope": "17O", "quadrupole_coupling_size_MHz": 9.37, "highest_NQR_line_MHz": 2.8}, "Cl1": {"Vzz_1e21_V_per_m2": 35.7, "asymmetry": 0.17, "Vzz_axis": "towards a neighbouring C", "isotope": "35Cl", "quadrupole_coupling_size_MHz": 70.5, "highest_NQR_line_MHz": 35.4}, "Cl2": {"Vzz_1e21_V_per_m2": 35.2, "asymmetry": 0.15, "Vzz_axis": "towards a neighbouring C", "isotope": "35Cl", "quadrupole_coupling_size_MHz": 69.5, "highest_NQR_line_MHz": 34.9}}}, "ground_state": {"method": "r²SCAN+rVV10", "program": "dft", "energy_above_hull_meV_per_atom": 249, "magnetic_order": "none"}, "notes_on_the_results": {"notes": ["By Löwdin's projections, Cl1's p orbital along the axis of Vzz holds 1.26 electrons, and the two across it 1.93 each on average; Cl2's p orbital along the axis of Vzz holds 1.26 electrons, and the two across it 1.93 each on average. These counts move charge from anions to cations, so they compare only between sites with like neighbours, and to about 0.03 electron. In our tests such counts followed large changes of a gradient, but not always those of about 10%.", "Where the asymmetry is near 1, Vzz's sign and axis say little.", "The remaining notes are on the crystal's structure and ground state.", "Its volume ends 7% smaller than in the measured structure from which it began. The calculation leaves out thermal and zero-point expansion."]}, "run_times": {"this_property": ["r²SCAN+rVV10 single point with electric field gradients (60 atoms, 60 k-points): 72 s on 16 vCPUs (Intel Xeon).", "r²SCAN+rVV10 single point (60 atoms, 60 k-points): 55 s on 16 vCPUs (Intel Xeon).", "Together these used 34 vCPU-minutes."]}}